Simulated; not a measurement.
{"property": "core-level binding energies and their shifts (XPS)", "surface": "hydroxylated wurtzite ZnO(0001), with 5.6 bridging OH per nm²", "species": "SiH3(NiPr2) ((diisopropylamino)silane), after a reaction on the surface. It is split into C6H16NSi (bonded to the surface's O) and H (bonded to the surface's Zn). Within the adsorbate 1 Si–H bond opened. Within the slab 6 Zn–O and 1 O–H bonds opened and 2 Zn–O and 1 O–H bonds formed.", "structure_from": "r²SCAN+rVV10 in our DFT code relaxed it, after a search with a learned potential. That search was for the whole adsorbate and met this product on the way, so other products may lie lower, and the barrier to it wasn't calculated. In that functional it lies at -2.16 eV from the clean slab and the free adsorbate.", "series": ["Core levels of the products of the adsorption of the monoaminosilanes on hydroxylated wurtzite ZnO(0001), with 5.6 bridging OH per nm², changing the amino group", "Core levels of the products of the adsorption of SiH3(NiPr2) on hydroxylated (0001) faces of semiconductors, changing the compound", "Core levels of the products of the adsorption of SiH3(NiPr2) on hydroxylated crystalline oxides, changing the oxide"], "slab": "The slab was cut from the bulk crystal, with 4 bilayers, of which the lowest 2 are held. It has one OH for every two top Zn, at places that were sought with the learned potential PET-MAD and ranked in r²SCAN+rVV10. Its back has H on half of the O, which fills its bands. Here its cell has 29 H, 54 O, 48 Zn, Si, 6 C and N in all, on 1.08 nm², which makes 0.92 of the added species per nm². The slab is undoped, so the field of the crystal's spontaneous polarisation isn't screened by carriers.", "definition": "A binding energy is the energy that takes one electron out of that atom's core shell, with the other electrons relaxed and the nuclei held, as in the main line of an X-ray photoelectron spectrum (XPS). It counts from the clean face's vacuum level, with the substrate's own lines held where they are on the clean face, as spectra are aligned in practice. A measured spectrum counts from the sample's Fermi level, and so lies several eV lower, so it's the distances between the lines here, the substrate's included, that compare with one. A shift is this line less the other, so that a positive one is a higher binding energy. Its initial-state part is the change in the depth of the shell's Kohn–Sham level without a hole, and its final-state part is the rest, which is negative where the hole is better screened. Satellites, multiplets and vibrations are left out.", "method": "Plane-wave PAW DFT in VASP 6.6.1, in r²SCAN, HSE06 and PBEsol, all on that one structure, with a cutoff of 450 eV, real-space projectors, Gaussian smearing of 0.05 eV, the Γ point, and the Coulomb kernel cut off across the vacuum. The PAW files are H, O, Zn, Si_GW, C and N_GW. Each energy is the difference of two self-consistent total energies, with and without the hole (ΔSCF). The hole is spherical and has no spin, and the rest of the core is frozen. The runs have no spin. The electron leaves the slab. Our own classical correction turns the thin slab, with a hole in every cell, into a thick solid with one hole. It treats the hole as a charge in a layered dielectric (after Komsa and Pasquarello, Phys. Rev. Lett. 110, 095505, 2013), whose permittivity is the slab's own answer to a field in r²SCAN. With a hole the bands' fillings are held, with few or no empty bands, so VASP's warnings of too few bands and of their order are expected. The energy is minimised until a step gains under 3 meV, or for at most 16 steps (twice, if those still gain over 30), in PBEsol from the ground state's orbitals, and then in each other functional from the last one's. That aims at the state which grows out of the ground state, though where the hole pulls an empty level down, electrons can drift into it. Charges are Bader's, from critic2, and count the hole's own. They're only a rough guide to a shift, since a hole makes its atom's basin swell, and the border between two atoms of one element moves easily. So a species' gain of Bader electrons overstates what the hole draws from the slab, most of all where its atom is bonded to the surface. A bond here is a distance within about 0.4 Å of the sum of two covalent radii. For H that is 0.3 Å, so a line's fragment may be named without an H that bridges to the surface.", "scale": "The calculation gives only differences, so each functional is made to match one measured line of each element, which no shift depends on: Si 2p3/2 at 107.1 eV in SiH4 gas (our estimate from the 107.3 eV that Ozaki et al., 2016 give for Si 2p, which we take for the doublet's centre); N 1s at 405.52 eV in NH3 gas (as given by Jana and Herbert, 2023); C 1s at 290.84 eV in CH4 gas (as given by Wang and Chong, 2025); O 1s at 539.9 eV in H2O gas (as given by Ozaki et al., 2016); Zn 2p3/2 at 1021.8 eV from the Fermi level in zinc (as given by the X-Ray Data Booklet), with HSE06 made to match r²SCAN on ZnMe2 gas instead. ", "known_errors": "Our lab check was on OH, water and small molecules on oxides, half of them on TiO₂. r²SCAN missed 14 measured shifts between two lines of one element in one sample by 0.30 eV on average, or 11% of their mean size (HSE06 by 0.31 eV and PBEsol by 0.29 eV), and by 1.1 at most, and had the right sign in 14 of the 14 of 0.2 eV or more. It missed 4 distances between lines of unlike elements by 0.34 eV on average, or 0.16% (HSE06 by 0.26 eV and PBEsol by 0.53 eV), and by 0.5 at most. That met our own marks. It had no case like this one, with such a species on this sort of substrate, so these values' errors may be larger. The scale of Zn is set in a metallic crystal, and carries over to other materials less well. On such scales r²SCAN's binding energies of gases were off from measurements by -0.1 to +0.1 eV for Sn, -1.2 to -0.3 eV for Ti, -1.1 to -0.3 eV for Cr, +0.3 to +0.4 eV for Fe and +0.2 to +0.9 eV for Co (at most 0.3%), and no other element was tested. A distance between such a line and another element's has that error too, and shifts between like compounds should be surer. On the molecules by which we chose the PAW files, r²SCAN's shifts differed on average from those of all-electron PySCF, whose whole core relaxes, by 0.18 eV for Si (7%; 6 molecules; 0.11 eV in the final-state part alone), 0.04 eV for N (1%; 8 molecules; 0.02 eV in the final-state part alone), 0.05 eV for C (1%; 10 molecules; 0.03 eV in the final-state part alone), 0.03 eV for O (2%; 8 molecules; 0.05 eV in the final-state part alone) and 0.14 eV for Zn (6%; 3 molecules; 0.29 eV in the final-state part alone). In tests on a few insulators and semiconductors, a line moved by 0.03 eV on average and 0.16 at most with the holes twice as far apart, at the same coverage (21 holes, in PBEsol); by 0.03 eV on average and 0.10 at most with a thicker slab (9 holes, in PBEsol); by 0.01 eV on average and 0.08 at most with a finer k-mesh (15 holes, in PBEsol); by 0.03 eV on average and 0.13 at most with a cutoff of 600 eV and exact projectors (9 holes, in r²SCAN). Between our thin slabs of one compound, the distance of the substrate's own lines from each other varies by up to about 0.4 eV (0.7 in SrTiO₃). No shift of a surface species from a free molecule was checked against measurements, and such a one also has the error of the face's vacuum level. The lines are for this coverage, and include the field of the species in the other cells. In three PBEsol tests outside metals, a quarter of the coverage moved a line by 0.14 to 0.37 eV, or 14 to 27% of the species' change to the vacuum level. A line also depends on its structure: bonds 0.02 Å shorter moved one molecule's Hf 4f by 0.22 eV.", "not_calculated": "The lines of 3 further sorts of atom in or beside the species.", "substrate": {"about": "Its own lines are of a hole on one atom near the clean slab's middle, which is only 5 Å under its outermost atoms, moved by their initial-state shifts to the mean of that element's atoms there.", "doubt": "This polar slab has a field of its own, which tilted the inner levels by about 0.14 eV a bilayer in a PBEsol test of one ending. That lowers the top's lines against the substrate's own by roughly 0.2 eV, which isn't taken out, and can be most of a shift.", "binding_energy_eV": {"Zn 2p3/2": {"r²SCAN": 1024.07, "HSE06": 1024.06, "PBEsol": 1024.09}, "O 1s": {"r²SCAN": 533.28, "HSE06": 533.11, "PBEsol": 533.52}}, "standard_deviation_of_those_atoms'_levels_in_r²SCAN_eV": {"Zn": 0.13, "O": 0.07}, "electronic_permittivity_in_the_slab's_middle_in_r²SCAN": 4.5, "change_of_the_vacuum_level_from_the_clean_face's_in_r²SCAN_eV": 0.73}, "lines": [{"line": "Si 2p3/2", "atom": "Si1", "which_is": "Si in C6H16NSi, bonded to 2 H and N, and to O of the surface", "atoms_like_it_with_itself": 1, "bond_lengths_ang": {"H": [1.49, 1.55], "N": [1.73], "surface O": [1.6]}, "height_over_the_clean_face's_outermost_heavy_atom_ang": 1.4, "binding_energy_eV": {"r²SCAN": 104.33, "HSE06": 104.38, "PBEsol": 104.25}, "shifts": [{"from": "free SiH3(NiPr2)'s Si bonded to 3 H and N", "eV": {"r²SCAN": -2.08, "HSE06": -2.06, "PBEsol": -2.13}, "initial-state_part_in_r²SCAN_eV": -0.7, "final-state_part_in_r²SCAN_eV": -1.38}], "in_r²SCAN": {"bader_charge_without_and_with_the_hole_e": [2.89, 2.48], "species'_gain_of_bader_electrons_with_the_hole": 0.35, "correction_for_the_hole's_images_already_included_eV": 3.34}}, {"line": "N 1s", "atom": "N2", "which_is": "N in C6H16NSi, bonded to 2 C and Si", "atoms_like_it_with_itself": 1, "bond_lengths_ang": {"C": [1.47, 1.48], "Si": [1.73]}, "height_over_the_clean_face's_outermost_heavy_atom_ang": 2.3, "binding_energy_eV": {"r²SCAN": 401.59, "HSE06": 401.62, "PBEsol": 401.74}, "shifts": [{"from": "free SiH3(NiPr2)'s N bonded to 2 C and Si", "eV": {"r²SCAN": -2.04, "HSE06": -2.05, "PBEsol": -2.07}, "initial-state_part_in_r²SCAN_eV": -0.95, "final-state_part_in_r²SCAN_eV": -1.09}], "in_r²SCAN": {"bader_charge_without_and_with_the_hole_e": [-1.54, -1.33], "species'_gain_of_bader_electrons_with_the_hole": 0.15, "correction_for_the_hole's_images_already_included_eV": 3.53}}, {"line": "C 1s", "atom": "C3", "which_is": "C in C6H16NSi, bonded to H, N and 2 C", "atoms_like_it_with_itself": 2, "bond_lengths_ang": {"H": [1.1], "N": [1.48], "C": [1.53, 1.53]}, "height_over_the_clean_face's_outermost_heavy_atom_ang": 3.0, "binding_energy_eV": {"r²SCAN": 289.43, "HSE06": 289.47, "PBEsol": 289.49}, "shifts": [{"from": "free SiH3(NiPr2)'s C bonded to H, N and 2 C", "eV": {"r²SCAN": -1.92, "HSE06": -1.94, "PBEsol": -1.94}, "initial-state_part_in_r²SCAN_eV": -0.92, "final-state_part_in_r²SCAN_eV": -1.0}], "in_r²SCAN": {"bader_charge_without_and_with_the_hole_e": [0.41, -0.71], "species'_gain_of_bader_electrons_with_the_hole": 0.11, "range_of_the_like_atoms'_initial-state_shifts_from_this_one_eV": [0.0, 0.14], "correction_for_the_hole's_images_already_included_eV": 3.61}}, {"line": "C 1s", "atom": "C4", "which_is": "C in C6H16NSi, bonded to 3 H and C", "atoms_like_it_with_itself": 4, "bond_lengths_ang": {"H": [1.09, 1.09, 1.09], "C": [1.53]}, "height_over_the_clean_face's_outermost_heavy_atom_ang": 3.9, "binding_energy_eV": {"r²SCAN": 288.44, "HSE06": 288.45, "PBEsol": 288.45}, "shifts": [{"from": "free SiH3(NiPr2)'s C bonded to 3 H and C", "eV": {"r²SCAN": -1.86, "HSE06": -1.87, "PBEsol": -1.88}, "initial-state_part_in_r²SCAN_eV": -0.93, "final-state_part_in_r²SCAN_eV": -0.93}], "in_r²SCAN": {"bader_charge_without_and_with_the_hole_e": [0.02, -1.09], "species'_gain_of_bader_electrons_with_the_hole": 0.1, "range_of_the_like_atoms'_initial-state_shifts_from_this_one_eV": [-0.1, 0.2], "correction_for_the_hole's_images_already_included_eV": 3.72}}, {"line": "O 1s", "atom": "O5", "which_is": "surface O bonded to Zn, and to Si of the species", "atoms_like_it_with_itself": 1, "bond_lengths_ang": {"Zn": [1.97], "species Si": [1.6]}, "hydrogen_bonds": ["accepted from O, 1.63 Å from the H"], "height_over_the_clean_face's_outermost_heavy_atom_ang": 0.6, "binding_energy_eV": {"r²SCAN": 533.81, "HSE06": 533.7, "PBEsol": 533.95}, "shifts": [{"from": "the substrate's own line", "eV": {"r²SCAN": 0.54, "HSE06": 0.59, "PBEsol": 0.43}, "initial-state_part_in_r²SCAN_eV": -0.28, "final-state_part_in_r²SCAN_eV": 0.82}], "in_r²SCAN": {"bader_charge_without_and_with_the_hole_e": [-1.51, -0.88], "correction_for_the_hole's_images_already_included_eV": 3.26}}, {"line": "Zn 2p3/2", "atom": "Zn6", "which_is": "surface Zn bonded to H and 3 O", "atoms_like_it_with_itself": 1, "bond_lengths_ang": {"H": [1.59], "O": [2.0, 2.01, 2.04]}, "height_over_the_clean_face's_outermost_heavy_atom_ang": -1.1, "binding_energy_eV": {"r²SCAN": 1024.06, "HSE06": 1024.03, "PBEsol": 1024.09}, "shifts": [{"from": "the substrate's own line", "eV": {"r²SCAN": -0.01, "HSE06": -0.03, "PBEsol": 0.0}, "initial-state_part_in_r²SCAN_eV": 0.23, "final-state_part_in_r²SCAN_eV": -0.24}], "in_r²SCAN": {"bader_charge_without_and_with_the_hole_e": [1.07, 1.66], "correction_for_the_hole's_images_already_included_eV": 3.04}}, {"line": "O 1s", "atom": "O7", "which_is": "surface O bonded to 2 H and Zn", "atoms_like_it_with_itself": 1, "bond_lengths_ang": {"H": [0.98, 1.01], "Zn": [2.09]}, "hydrogen_bonds": ["donated to O, 1.63 Å from the H"], "height_over_the_clean_face's_outermost_heavy_atom_ang": 0.7, "binding_energy_eV": {"r²SCAN": 536.16, "HSE06": 536.13, "PBEsol": 536.09}, "shifts": [{"from": "the substrate's own line", "eV": {"r²SCAN": 2.88, "HSE06": 3.01, "PBEsol": 2.57}, "initial-state_part_in_r²SCAN_eV": 1.22, "final-state_part_in_r²SCAN_eV": 1.66}], "in_r²SCAN": {"bader_charge_without_and_with_the_hole_e": [-1.33, -0.88], "correction_for_the_hole's_images_already_included_eV": 3.18}}, {"line": "Zn 2p3/2", "atom": "Zn8", "which_is": "surface Zn bonded to 3 O", "atoms_like_it_with_itself": 1, "bond_lengths_ang": {"O": [1.93, 1.94, 1.96]}, "height_over_the_clean_face's_outermost_heavy_atom_ang": -1.4, "binding_energy_eV": {"r²SCAN": 1024.94, "HSE06": 1025.02, "PBEsol": 1024.87}, "shifts": [{"from": "the substrate's own line", "eV": {"r²SCAN": 0.87, "HSE06": 0.96, "PBEsol": 0.78}, "initial-state_part_in_r²SCAN_eV": 0.96, "final-state_part_in_r²SCAN_eV": -0.09}], "in_r²SCAN": {"bader_charge_without_and_with_the_hole_e": [1.23, 1.77], "correction_for_the_hole's_images_already_included_eV": 3.04}}], "agreement_of_the_functionals": {"shifts_whose_sign_they_agree_on": 7, "shifts_whose_sign_they_disagree_on": 0, "other_shifts_within_0.1_eV_of_zero_in_one_or_more": 1, "their_mean_span": "0.12 eV, or 8% of the shifts' mean size"}, "clean_face's_top_atoms'_binding_energies_in_r²SCAN_eV": ["O bonded to H and 3 Zn, 0.0 Å deep: 534.63", "Zn bonded to 5 O, 1.1 Å deep: 1024.53", "Zn bonded to 4 O, 1.4 Å deep: 1024.38", "O bonded to 4 Zn, 1.7 Å deep: 533.29", "O bonded to 4 Zn, 2.1 Å deep: 533.06"], "structure": {"about": "In Å, with z along the outward normal. The atoms with lines are numbered, and the rest of the species and the slab's nearest atoms follow.", "cell_ang": [[11.174, 0.0, 0.0], [-5.587, 9.677, 0.0], [0.0, 0.0, 26.0]], "atoms": ["Si1 0.00 0.00 0.00", "N2 -0.65 -1.34 0.88", "C3 -1.92 -1.20 1.60", "C4 -1.99 0.06 2.47", "O5 -1.12 0.82 -0.79", "Zn6 1.45 2.36 -2.52", "O7 -1.08 3.45 -0.78", "Zn8 1.39 -0.98 -2.81", "H 0.86 0.86 0.86", "H 1.04 -0.68 -0.94", "C -0.08 -3.72 1.28", "C 0.35 -2.26 1.45", "C 0.72 -1.96 2.90", "C -3.11 -1.24 0.65", "H -1.01 -3.93 1.82", "H -0.24 -3.93 0.22", "H 0.68 -4.39 1.67", "H 1.26 -2.13 0.85", "H -0.14 -2.11 3.57", "H 1.06 -0.93 3.02", "H 1.52 -2.63 3.24", "H -2.00 -2.07 2.27", "H -1.96 0.95 1.84", "H -1.15 0.11 3.17", "H -2.91 0.08 3.05", "H -3.09 -2.13 0.02", "H -4.05 -1.23 1.21", "H -3.09 -0.37 -0.01", "H -0.11 3.50 -0.66", "H -1.20 2.45 -0.69", "H 1.52 2.57 -0.95", "O 2.34 0.66 -3.22", "O -0.49 -1.01 -3.28", "O 2.37 -2.66 -3.10", "Zn -1.43 0.66 -2.73", "O 2.31 3.98 -3.31", "O -0.36 2.17 -3.39", "H 3.44 5.71 -0.50", "H 0.61 -5.69 -0.49", "Zn -1.31 3.78 -2.83", "H -5.35 -2.56 -0.48", "O 3.33 5.66 -1.45", "O 0.52 -5.72 -1.44", "H -5.47 0.65 -0.49", "O -5.28 -2.58 -1.44", "O -5.37 0.68 -1.44", "Zn -4.42 -0.87 -2.59", "O 1.41 -0.97 -5.84", "Zn 2.36 -2.59 -5.20", "Zn 2.34 0.69 -5.23", "Zn -0.50 -0.95 -5.30", "Zn 2.34 3.92 -5.24"]}, "run_times": ["the ground state of a slab in VASP, in PBEsol and then r²SCAN and then HSE06, with its answer to a field (139 atoms): 3,180 s on 16 vCPUs (Intel Xeon).", "a core hole of a slab in VASP, in PBEsol and then r²SCAN and then HSE06, 8 runs (139 atoms): 1,298 to 1,946 s each on 16 vCPUs (AMD EPYC, Intel Xeon)."]}